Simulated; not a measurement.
{"formula": "YNi2Rh3", "space_group": "P6/mmm", "property": "relaxed structure and formation energy", "method": {"name": "r²SCAN", "program": "dft", "known_error": "On alloys and other crystals with few anions or none in our tests, it missed measured formation enthalpies by 0.05 eV per atom and volumes by 1.5% on average. Its competing phases and elements may have used any of our builds. Put on one zero, their energies agreed within 0.13 meV per atom in nine of ten, but about one magnetic run in fifty ended in another state."}, "notes": ["A learned potential took the relaxation's first steps, and DFT finished it. No distortion of lower symmetry was looked for, except any that an order of spins or orbitals brings, so the crystal may be unstable against one.", "The hull is built from a list of measured and predicted phases of these elements, in the same method. Most of those were relaxed by a learned potential and then loosely by DFT, which in a few left the potential's cell as it was.", "In our tests the cohesive energies of 22 transition metals missed by 0.4 eV per atom on average, and a compound carries its elements' errors in proportion.", "The states at the Fermi level are averaged over about 0.1 eV.", "The formation energy is relative to hcp Y (ferromagnetic in r²SCAN, unlike the real metal; the moments lower that metal by about 40 meV per Y atom), ferromagnetic fcc Ni and fcc Rh.", "Our list of phases has no other structure of this formula, so none was compared."], "values": {"formation_energy_eV_per_atom": -0.361, "energy_above_hull_meV_per_atom": 38, "cohesive_energy_eV_per_atom": 5.32, "band_gap_eV": 0.0, "states_at_fermi_level_per_eV_per_atom": 0.9, "unenhanced_sommerfeld_coefficient_mJ_per_K2_per_mol_of_atoms": 2.12, "density_g_per_cm3": 9.31, "volume_Å3_per_atom": 15.32, "magnetic_order": "none", "dimensions_of_bonding": 3, "is_polar": false, "nearest_neighbours_Å": {"Ni–Rh": 2.49, "Y–Ni": 2.98}, "neighbours": {"Y": "6 Ni at 2.98 Å and 12 Rh at 3.26 Å", "Ni": "6 Rh at 2.49 Å, 3 Ni at 2.98 Å and 3 Y at 2.98 Å", "Rh": "4 Ni at 2.49 Å, 4 Rh at 2.58 Å and 4 Y at 3.26 Å [icosahedron]"}, "shortest_distances_of_other_pairs_Å": {"Y–Y": 3.99}, "lowest_mixture_of_other_formulas": [{"formula": "YRh3", "space_group": "P6_3/mmc", "share_of_atoms": 0.667, "formation_energy_eV_per_atom": -0.598, "structure_is_from": "the Materials Project"}, {"formula": "Ni", "share_of_atoms": 0.333}], "energy_above_that_mixture_meV_per_atom": 38}, "structure": {"cell": {"a": 5.155, "c": 3.994}, "sites": [["Y", "1a", 0, 0, 0], ["Ni", "2c", "1/3", "2/3", 0], ["Rh", "3g", 0.5, 0, 0.5]], "relaxed_in": "r²SCAN", "before_relaxation": {"source": "a calculated one from the Alexandria database", "space_group": "P6/mmm", "cell": {"a": 5.186, "c": 4.076}, "sites": [["Y", "1a", 0, 0, 0], ["Ni", "2c", "1/3", "2/3", 0], ["Rh", "3g", 0.5, 0, 0.5]]}}, "notes_on_the_results": {"notes": ["The relaxed crystal is itself among the listed phases, one built by analogy with a form of LaNi₂Rh₃.", "No lower state came from starting with parallel or opposed spins."]}, "run_times": {"relaxation_and_ground_state": ["The learned potential PET-OMat, first guess at the structure, which DFT may not use (6 atoms): 19 s on 4 vCPUs (Intel Xeon).", "r²SCAN single point, 19 runs: from 7 s (6 atoms, 490 k-points, light settings) to 39 s (12 atoms, 216 k-points, spin-polarised, light settings) on 4 vCPUs (AMD EPYC), summing to 4.8 min.", "r²SCAN single point (12 atoms, 240 k-points, spin-polarised, light settings): 14 s on 16 vCPUs (AMD EPYC).", "r²SCAN relaxation (6 atoms, 441 k-points, 5 steps): 11 s on 4 vCPUs (AMD EPYC).", "r²SCAN relaxation (6 atoms, 1,300 k-points, 4 steps): 9 s on 16 vCPUs (AMD EPYC).", "r²SCAN single point with band energies (6 atoms, 640 k-points, bands at 213 k-points): 15 s on 4 vCPUs (AMD EPYC).", "Together these used 28 vCPU-minutes."]}}